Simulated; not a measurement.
{"formula": "MnWF6", "space_group": "R-3", "property": "effective masses", "method": {"name": "r²SCAN+U without spin–orbit coupling or phonons, as the bare bands' conductivity masses, averaged over each edge's carriers at 300 K", "program": "The DFT code and BoltzTraP2 26.3.1"}, "notes": ["A carrier's mass is the harmonic mean over directions.", "The distance to the next band is the least at one k-point, among the states within 0.1 eV of the edge.", "A density-of-states mass is that of one band with both spins which would hold as many carriers.", "Spin–orbit coupling on its heavy atoms can change the masses markedly.", "The moments are held in their order, which a real crystal may have lost at 300 K. Another order, even of nearly the same energy, can halve or double a heavy mass.", "Values are capped at 50 mₑ. A heavier mass is only rough, and the interpolation's noise can make it far too light.", "These masses can depend strongly on the U, and with the same U two codes differed by a quarter in one of our tests. Real carriers in such a crystal may hop as small polarons, which are left out.", "Coordinates of k are in the reciprocal axes of the conventional cell.", "The remaining notes are on the crystal's structure and ground state.", "The gap in r²SCAN+U may be too narrow, but a U on Mo or W can also open a gap in a crystal that is really a metal.", "The magnetic orders were compared without spin–orbit coupling, which is strong on W, and can change which is lowest.", "r²SCAN+U can choose the wrong magnetic order, or give one to a crystal that really has none."], "caution": "Some of these results are doubtful; see the notes after them.", "values": {"electron_mass_mₑ": 26, "electron_masses_by_direction_mₑ": {"in the ab plane": "over 50", "along c": 12}, "electron_density_of_states_mass_mₑ": 12, "effective_density_of_conduction_states_at_300_K_per_cm3": 1e+21, "conduction_bottom_at": "Γ", "distance_to_the_next_conduction_band_of_its_spin_eV": 2.18, "distance_to_the_conduction_bottom_of_the_other_spin_eV": 1.04, "hole_mass_mₑ": 9.8, "hole_masses_by_direction_mₑ": {"in the ab plane": 12, "along c": 7.3}, "hole_density_of_states_mass_mₑ": 9.2, "effective_density_of_valence_states_at_300_K_per_cm3": 7e+20, "valence_top_at": "zone-boundary point k = (0, 0, 1.5)", "distance_to_the_next_valence_band_of_its_spin_eV": 0.0, "distance_to_the_valence_top_of_the_other_spin_eV": 0.77}, "structure": {"cell": {"a": 5.205, "c": 14.66}, "sites": [["Mn", "3a", 0, 0, 0], ["W", "3b", 0, 0, 0.5], ["F", "18f", 0.0149, 0.38, 0.248]], "relaxed_in": "r²SCAN+U (U = 1.7 eV on Mn and 3 eV on W)", "starting_structure": "a calculated one from the Alexandria database"}, "ground_state": {"method": "r²SCAN+U", "program": "dft", "energy_above_hull_meV_per_atom": 0, "magnetic_order": "ferrimagnetic"}, "notes_on_the_results": {"notes": ["Electrons, whose edge lies at Γ: 61 mₑ in the ab plane and 12.4 along c, with a harmonic mean of 26.4. Their density-of-states mass, that of one band with both spins which would hold as many carriers as all their valleys do, is 11.6 mₑ. At the edge's own wavevector, the next band of its spin lies 2.18 eV higher. Among the states within 0.1 eV of the edge, that vertical distance is no smaller. The other spin's edge lies about 1.04 eV higher.", "Two bands of one spin meet at the valence top."], "on_the_method": {"known_error": "We have no test on magnets or on bands as narrow as its electrons' and holes', whose masses depend strongly on the functional and the U, and whose real carriers often hop as small polarons."}}, "run_times": {"this_property": ["r²SCAN+U single point with band energies, 4 runs (8 atoms, 7×7×7 k-mesh, spin-polarised): from 9 s (bands at 78 k-points) to 15 s (bands at 320 k-points) on 16 vCPUs (AMD EPYC), summing to 52 s.", "BoltzTraP2, band interpolation and Boltzmann transport (8 atoms, 3 bands, 325 irreducible k-points): 7 s on 4 vCPUs (AMD EPYC).", "Together these used 14 vCPU-minutes."]}}